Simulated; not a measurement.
{"formula": "Lu3AlO6", "space_group": "Cmc2_1", "property": "point defect", "of": {"defect": "F on O's site", "site": ["O", "8b", 0.1609, 0.0178, 0.2749]}, "method": {"name": "HSE06 supercell at one k-point, with the atoms held where r²SCAN left them after a search in PBEsol, and corrected for its size", "program": "VASP 6.6.1, with our DFT code for the band gap and the permittivities, and pydefect 0.10.1 for the correction"}, "notes": ["Only the nearest neighbours are listed, so longer bonds may be left out.", "The remaining notes are on the crystal's structure and ground state.", "The gap in r²SCAN is typically 20 to 30% too narrow, by our tests."], "caution": "Some of these results are doubtful; see the notes after them.", "values": {"host_band_gap_eV": 5.79, "stable_charges": null, "transition_levels": [{"charges": "+1/0", "above_valence_band_eV": null, "below_conduction_band_eV": null}, {"charges": "0/-1", "above_valence_band_eV": null, "below_conduction_band_eV": null}]}, "structure": {"cell": {"a": 8.642, "b": 10.806, "c": 5.269}, "sites": [["Lu", "4a", 0, 0.1023, 0], ["Lu", "8b", 0.192, 0.3947, 0.0486], ["Al", "4a", 0, 0.3049, 0.5818], ["O", "4a", 0, 0.2852, 0.2499], ["O", "4a", 0, 0.4572, 0.7091], ["O", "8b", 0.1553, 0.2367, 0.7508], ["O", "8b", 0.1609, 0.0178, 0.2749]], "relaxed_in": "r²SCAN", "starting_structure": "a calculated one from the Materials Project"}, "ground_state": {"method": "r²SCAN", "program": "our DFT code", "energy_above_hull_meV_per_atom": 30, "magnetic_order": "none"}, "notes_on_the_results": {"notes": ["Charges from +1 to −1 were calculated, in a supercell of 80 atoms whose images lie 10.1 Å apart. There, at one mean-value k-point, away from Γ, VASP relaxed 13 defect structures with PBEsol, and then, with r²SCAN, the best at each charge that the defect held. A relaxation stops, often at its first step in the second functional, once it is predicted to gain under 4 meV more in the first or 8 meV in the second, and that gain is counted. One that runs out of steps may have up to 50 meV left. The size correction (after Kumagai and Oba) uses a static permittivity of 12.8 to 13.6 by axis. Of three sites it is on the one that is lowest at a charge of +1, by 0.41 and 0.43 eV in PBEsol. Its other charges were started only there, and on another site its levels may differ. Of the four sites that O has, only three were calculated.", "VASP then ran HSE06 on four of the defect's structures and on the perfect cell, with the atoms held. Those are the states that were stable in r²SCAN or might become so, and the hybrid hasn't tested any other charge. The valence-band top is the perfect cell's highest level, moved by r²SCAN's step from its k-point to the true top, and the gap of 5.8 eV is HSE06's by our DFT code.", "As the Fermi level rises through the gap, the defect's charge seems to go from +1 to 0, then −1. (+1/0) isn't settled: at a charge of 0, the study in r²SCAN, with self-interaction taken out, traps its electron, and the hybrid binds it less than that study does, and by under 0.6 eV if at all, on a structure from that study. Whatever that state's energy, the charges +1 and −1 cross 5.55 eV above the valence-band top and 0.24 eV below the conduction-band bottom, so the donor level is at least that deep. (0/−1) isn't settled: at a charge of 0, the study in r²SCAN, with self-interaction taken out, traps its electron, and the hybrid binds it less than that study does, and by under 0.6 eV if at all, on a structure from that study. The charge of −1 may not be stable at all, since the state at a charge of 0 may lie lower.", "Counting from the valence-band top, the study from r²SCAN's energies, in the same gap, has (+1/0) at 5.05 eV. That study's energy at a charge of 0 isn't plain r²SCAN's, whose self-interaction tends to spread a carrier. The trapped electron's energy is taken from its orbital, as calculated in the same structure without that carrier. Not all of that study's levels are settled.", "At a charge of +1, it has 4 Lu at 2.23 to 2.41 Å and 2 O at 2.60 Å, where O had 4 Lu at 2.14 to 2.24 Å and 2 O at 2.66 Å. At a charge of −1, it has 4 Lu at 2.31 to 2.43 Å and 4 O at 2.57 to 2.74 Å, where O had 4 Lu at 2.14 to 2.24 Å and 4 O at 2.66 to 2.78 Å.", "With self-interaction taken out, the study in r²SCAN traps an electron 0.74 eV from the conduction-band bottom, at a charge of 0. Methods can differ by half an eV or more on such a carrier, even on one structure.", "These further numbers aren't settled. A state at a charge of 0 isn't counted, since a carrier is bound less than in r²SCAN with its self-interaction taken out. If it is counted, then by HSE06's own states, at +1, 0 and −1, (+1/0) lies 0.33 eV below the conduction-band bottom, and (0/−1) lies 0.15 eV below the conduction-band bottom.", "No starting structure put a second electron into the first one's distortion, so a state with two may lie lower than any here, which would deepen its level or add one.", "HSE06 often makes so wide a gap too narrow, by a few tenths of an eV or, in the widest, by over 2 eV, so levels may lie further from one edge or both than is given, and one just inside the true gap may be missed."], "on_the_method": {"known_error": "Twenty donors' levels were 0.13 eV from measured ones on average, but the eight deeper than 0.1 eV were 0.3 off and the worst 1.2."}}, "run_times": {"this_property": ["Our DFT code, r²SCAN single point (20 atoms, 48 k-points): 12 s on 4 vCPUs (AMD EPYC).", "Our DFT code, HSE06 single point with band energies (20 atoms, 36 k-points, bands at 1 k-point): 77 s on 16 vCPUs (AMD EPYC).", "Our DFT code, r²SCAN single point with band energies (20 atoms, 90 k-points, bands at 4 k-points): 28 s on 4 vCPUs (AMD EPYC).", "Our DFT code, r²SCAN DFPT Γ-point phonons, permittivity and Born charges with their ground state (20 atoms, 48 k-points, further k-points of its own for the field's response): 64 s on 16 vCPUs (AMD EPYC).", "pydefect, finite-size charge corrections, 21 runs: 2 to 4 s each on 4 vCPUs (AMD EPYC), summing to 58 s.", "Its runs, timed or not, include those on the perfect crystal, and the semilocal search for the defect's structures."]}}